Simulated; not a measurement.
{"formula": "Mg4GeSi", "space_group": "P4/mmm", "property": "electric field gradients and quadrupole couplings", "method": {"name": "r²SCAN", "program": "dft", "known_error": "In our tests on 74 crystals, 83 quadrupole couplings of various elements lay typically 10% from the measured ones, and within 25% four times in five, though small ones can be far off."}, "notes": ["The gradients are for atoms at rest. Vzz is the tensor's principal value of largest size. A coupling is the size of eQVzz/h, for the isotope's tabulated quadrupole moment Q (Stone, IAEA, INDC(NDS)-0833, 2021)."], "caution": "Some of these results are doubtful; see the notes after them.", "structure": {"cell": {"a": 4.491, "c": 6.352}, "sites": [["Mg", "4i", 0, 0.5, 0.2507], ["Ge", "1a", 0, 0, 0], ["Si", "1d", 0.5, 0.5, 0.5]], "relaxed_in": "r²SCAN", "starting_structure": "a calculated one from the Open Quantum Materials Database"}, "values": {"sites": {"Mg": {"Vzz_1e21_V_per_m2": 0.056, "asymmetry": 1.0, "isotope": "25Mg", "quadrupole_coupling_size_MHz": 0.267, "highest_NQR_line_MHz": 0.071}, "Ge": {"Vzz_1e21_V_per_m2": 0.23, "asymmetry": 0.0, "isotope": "73Ge", "quadrupole_coupling_size_MHz": 1.09, "highest_NQR_line_MHz": 0.182}, "Si": {"Vzz_1e21_V_per_m2": -0.083, "asymmetry": 0.0}}}, "ground_state": {"method": "r²SCAN", "program": "dft", "energy_above_hull_meV_per_atom": 0, "magnetic_order": "none"}, "notes_on_the_results": {"notes": ["Where the asymmetry is near 1, Vzz's sign and axis say little.", "The remaining notes are on the crystal's structure and ground state.", "In r²SCAN, a gap as narrow as this crystal's is often half the real one, or less."]}, "run_times": {"this_property": ["r²SCAN single point with electric field gradients (6 atoms, 294 k-points): 5 s on 4 vCPUs (AMD EPYC)."]}}